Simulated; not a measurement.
{"formula": "Sr2SiSe2S2", "space_group": "P2_1/m", "property": "Seebeck coefficient against doping and temperature", "of": {"carriers": "holes"}, "method": {"name": "Boltzmann equation at a constant relaxation time, on r²SCAN's bands with spin–orbit coupling and without rVV10", "program": "The DFT code and BoltzTraP2 26.3.1", "known_error": "In our only tests with gaps over 1 eV in r²SCAN, on three oxides and TiCoSb, whose gaps reach 2.2 eV, it fell short of all 14 measured coefficients, typically by a third."}, "notes": ["BoltzTraP2 interpolated the bands from 429 k-points that symmetry leaves distinct, and misses further points near the edges by about 1 meV.", "Each mass is that of one parabolic band with as many holes and the same conductivity or Seebeck coefficient.", "While one sign of carrier conducts, the coefficient depends on how the relaxation time changes with energy, and not on its length. The second set of values has scattering in proportion to the density of states, which in doped crystals missed measurements by more, nearly always falling short, and sometimes had the wrong sign.", "The highest power factor is sought among the dopings of 10¹⁷ to 10²¹ per cm³ that give the coefficient the carriers' own sign, and leave the Fermi level within 0.5 eV of the gap.", "Doping only moves the Fermi level in the static crystal's bands, which is crude at 10²¹ per cm³. Phonon drag and polarons are left out, and whether the crystal can be so doped or so heated isn't calculated.", "The remaining notes are on the crystal's structure and ground state.", "The gap in r²SCAN+rVV10 is typically 20 to 30% too narrow, by our tests."], "caution": "Some of these results are doubtful; see the notes after them.", "values": {"net_doping_per_cm3": [1e+18, 1e+19, 1e+20, 1e+21], "seebeck_coefficient_microvolt_per_K": {"300 K": [605, 407, 211, 50], "600 K": [673, 474, 277, 95], "900 K": [711, 512, 315, 123]}, "seebeck_coefficient_with_scattering_by_density_of_states_microvolt_per_K": {"300 K": [582, 384, 193, 21], "600 K": [650, 452, 254, 65], "900 K": [684, 485, 287, 92]}, "seebeck_coefficient_by_axis_microvolt_per_K": {"best conducting": {"300 K": [606, 408, 213, 51], "600 K": [674, 476, 278, 95], "900 K": [711, 513, 315, 122]}, "second": {"300 K": [574, 376, 176, 25], "600 K": [628, 429, 231, 62], "900 K": [682, 484, 288, 135]}, "third": {"300 K": [558, 359, 160, 43], "600 K": [648, 451, 259, 182], "900 K": [791, 595, 406, 276]}}, "conductivity_over_relaxation_time_1e18_per_ohm_m_s": {"300 K": [0.044, 0.44, 4.3, 36], "600 K": [0.04, 0.4, 3.9, 34], "900 K": [0.035, 0.35, 3.5, 30]}, "conductivity_over_relaxation_time_by_axis_1e18_per_ohm_m_s": {"best conducting": {"300 K": [0.13, 1.3, 13, 110], "600 K": [0.12, 1.2, 11, 100], "900 K": [0.1, 1.0, 10, 90]}, "second": {"300 K": [0.004, 0.04, 0.37, 1.4], "600 K": [0.0027, 0.026, 0.25, 1.3], "900 K": [0.002, 0.019, 0.19, 1.3]}, "third": {"300 K": [0.00076, 0.0075, 0.065, 0.23], "600 K": [0.00048, 0.0047, 0.044, 0.31], "900 K": [0.00047, 0.0047, 0.047, 0.5]}}, "fermi_level_below_the_valence_band_top_eV": {"300 K": [-0.12, -0.06, 0.0, 0.15], "600 K": [-0.3, -0.18, -0.05, 0.13], "900 K": [-0.48, -0.31, -0.12, 0.11]}, "conductivity_mass_in_electron_masses": {"300 K": [0.64, 0.64, 0.65, 0.77], "600 K": [0.71, 0.71, 0.72, 0.83], "900 K": [0.8, 0.8, 0.81, 0.92]}, "seebeck_mass_in_electron_masses": {"300 K": [2.4, 2.4, 2.3, 1.7], "600 K": [2.0, 2.0, 2.0, 1.7], "900 K": [1.8, 1.8, 1.8, 1.6]}, "highest_power_factor_over_relaxation_time_1e10_W_per_m_K2_s": {"300 K": 21, "600 K": 39, "900 K": 53}, "doping_at_that_power_factor_per_cm3": {"300 K": 2e+20, "600 K": 4e+20, "900 K": 5e+20}, "seebeck_coefficient_at_that_power_factor_microvolt_per_K": {"300 K": 164, "600 K": 172, "900 K": 179}, "gap_of_these_bands_eV": 3.01}, "structure": {"cell": {"a": 6.635, "b": 6.933, "c": 8.359, "beta": 108.62}, "sites": [["Sr", "2e", 0.2057, 0.25, 0.4212], ["Sr", "2e", 0.2829, 0.25, 0.9507], ["Si", "2e", 0.724, 0.25, 0.7961], ["Se", "4f", 0.5022, 0.0039, 0.2685], ["S", "2e", 0.8919, 0.25, 0.0586], ["S", "2e", 0.9197, 0.25, 0.6383]], "relaxed_in": "r²SCAN+rVV10", "starting_structure": "a calculated one, made by putting other elements into a structure from the Materials Project or the Crystallography Open Database and relaxing it with the learned potential PET-OMat"}, "ground_state": {"method": "r²SCAN+rVV10", "program": "dft", "energy_above_hull_meV_per_atom": 43, "magnetic_order": "none"}, "notes_on_the_results": {"notes": ["The bands have a gap of 3.01 eV, against a gap of 3.02 eV without spin–orbit coupling.", "Within 0.3 eV of their top, the valence bands have maxima at the zone-boundary point k = (0, 0, 0.5) (one valley). Here k is in the reciprocal axes of the conventional cell. Valleys with a barrier of under 15 meV between them count as one.", "The values without an axis are for grains of all orientations side by side. In so low a symmetry the axes are the conductivity's principal ones, which are found anew at each doping and temperature. It can conduct under 5% as well along the second and along the third as it does at best, so the coefficient there is of little use.", "The remaining notes are on the crystal's structure and ground state.", "The crystal lies 43 meV per atom above another structure of this formula, one built by analogy with a form of Ba₂SiSe₂S₂, in space group P2_1/m too but with its atoms arranged differently."]}, "run_times": {"this_property": ["r²SCAN single point (14 atoms, 24 k-points): 6 s on 4 vCPUs (AMD EPYC).", "r²SCAN single point (14 atoms, 120 k-points): 8 s on 16 vCPUs (AMD EPYC).", "r²SCAN single point with band energies, 2 runs (14 atoms, 24 k-points): 10 s (bands at 47 k-points) and 14 s (bands at 86 k-points) on 16 vCPUs (AMD EPYC).", "r²SCAN single point with band energies, 2 runs (14 atoms, 24 k-points): 13 s (bands at 20 k-points) and 13 s (bands at 10 k-points) on 4 vCPUs (AMD EPYC).", "r²SCAN+SOC single point with band energies, 3 runs (14 atoms, 24 k-points): from 36 s (bands at 39 k-points) to 2.9 min (bands at 171 k-points) on 16 vCPUs (Intel Xeon), summing to 5.3 min.", "BoltzTraP2, band interpolation and Boltzmann transport (14 atoms, 15 bands, 429 irreducible k-points): 5 s on 4 vCPUs (AMD EPYC).", "BoltzTraP2, band interpolation and search for valleys (14 atoms, 15 bands, 429 irreducible k-points): 3 s on 4 vCPUs (AMD EPYC).", "Together these used 95 vCPU-minutes."]}}